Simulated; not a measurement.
{"formula": "FeNbTe3", "space_group": "P2_1/m", "property": "effective masses", "method": {"name": "r²SCAN+rVV10 without spin–orbit coupling or phonons, as the bare bands' conductivity masses, averaged over each edge's carriers at 300 K", "program": "The DFT code and BoltzTraP2 26.3.1", "known_error": "Our tests don't cover masses that fail their checks, or that are from a gap under 0.1 eV."}, "notes": ["The remaining notes are on the crystal's structure and ground state.", "r²SCAN's large moments can open a gap in a chalcogenide or pnictide of Fe, Co or Ni that is really a metal, as FeSe is, though a real gap may also be over twice as wide.", "r²SCAN+rVV10 can choose the wrong magnetic order, or give one to a crystal that really has none."], "caution": "Some of these results are doubtful; see the notes after them.", "values": {"electron_mass_mₑ": null, "hole_mass_mₑ": null}, "structure": {"cell": {"a": 7.615, "b": 3.689, "c": 10.475, "beta": 114.43}, "sites": [["Fe", "2e", 0.0354, 0.25, 0.4036], ["Nb", "2e", 0.9625, 0.25, 0.8028], ["Te", "2e", 0.2291, 0.25, 0.6777], ["Te", "2e", 0.3239, 0.25, 0.3401], ["Te", "2e", 0.7813, 0.25, 0.9977]], "relaxed_in": "r²SCAN+rVV10", "starting_structure": "a calculated one, made by putting other elements into a structure from the Materials Project or the Crystallography Open Database and relaxing it with the learned potential PET-OMat"}, "ground_state": {"method": "r²SCAN+rVV10", "program": "dft", "energy_above_hull_meV_per_atom": 6, "magnetic_order": "antiferromagnetic"}, "notes_on_the_results": {"notes": ["Carrier masses, by BoltzTraP2 on the DFT code's bands in r²SCAN+rVV10 without spin–orbit coupling, whose gap is 0.08 eV. They are averaged over the carriers in all of a band edge's valleys at 300 K, with one relaxation time. Below, k is in the reciprocal axes of the conventional cell. The figures in these notes are only a guide, and aren't given as values.", "Electrons, whose edge lies at a point near k = (0.49, 0.05, 0): 0.39 mₑ along b, 2.42 at 19° from the normal to the ab plane and 5.16 at 19° from a, with a harmonic mean of 0.95. Within the layers the mass runs from 0.39 mₑ along b to 3.21 along c, with a harmonic mean of 0.70. Their density-of-states mass, with all bands and valleys, is 2.37 mₑ. At the edge's own wavevector, the next band of its spin lies 0.72 eV higher. Among the states within 0.1 eV of the edge, that vertical distance falls to about 0.49 eV.", "Holes, whose edge lies at the zone-boundary point k = (0.5, 0, 0): 0.27 mₑ along b, 0.99 at 8° from c and 5.20 at 8° from the normal to the bc plane, with a harmonic mean of 0.62. Within the layers the mass runs from 0.27 mₑ along b to 1.00 along c, with a harmonic mean of 0.43. Their density-of-states mass, with all bands and valleys, is 1.23 mₑ. At the edge's own wavevector, the next band of its spin lies 0.46 eV lower. Among the states within 0.1 eV of the edge, that vertical distance falls to about 0.03 eV.", "With a gap under 0.1 eV the masses are unsure, since a slight error in the levels could close it, or change a light mass greatly."]}, "run_times": {"this_property": ["r²SCAN+rVV10 single point with band energies, 7 runs (10 atoms, 144 k-points, spin-polarised): from 22 s (bands at 1 k-point) to 62 s (bands at 320 k-points) on 16 vCPUs (AMD EPYC), summing to 5.3 min.", "BoltzTraP2, band interpolation and Boltzmann transport (10 atoms, 10 bands, 709 irreducible k-points): 41 s on 4 vCPUs (AMD EPYC).", "Together these used 87 vCPU-minutes."]}}